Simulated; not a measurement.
{"formula": "CaTa2O6", "space_group": "Pm-3", "property": "surface energy and band edges", "of": {"face": "(1 1 0)", "terminations": ["4 O, with O at 0.79 Å beneath it as cut", "4 O, with Ca2Ta4O4 at 1.22 Å beneath it as cut"]}, "method": {"name": "r²SCAN on a slab", "program": "dft"}, "notes": ["The cut breaks 9.3 Ta–O (1.97 to 1.98 Å) and 8.2 Ca–O (2.35 to 2.78 Å) bonds per nm², for the two new faces together.", "The slab's two sides differ, so its energy and stress are their means, and any pair of numbers is in the order of the terminations.", "The slab is bare and stoichiometric. A learned potential (PET-OMat) chose its cut and starting positions, from which r²SCAN relaxed it, with its middle held.", "The values leave out spin–orbit coupling.", "The remaining notes are on the crystal's structure and ground state.", "A real form can lie above another if it is made at high pressure or temperature. DFT can also misrank two forms, as r²SCAN puts rutile above anatase, and hcp Co above bcc.", "The gap in r²SCAN is typically 20 to 30% too narrow, by our tests.", "With spin–orbit coupling a gap in r²SCAN is usually too narrow, so it needn't be nearer the real one than the gap without."], "caution": "Some of these results are doubtful; see the notes after them.", "values": {"mean_surface_energy_J_per_m2": null, "ionisation_energy_eV": null, "electron_affinity_eV": null}, "structure": {"cell": {"a": 7.781}, "sites": [["Ca", "1a", 0, 0, 0], ["Ca", "3c", 0, 0.5, 0.5], ["Ta", "8i", 0.2508, 0.2508, 0.2508], ["O", "12j", 0, 0.2226, 0.2747], ["O", "12k", 0.5, 0.2895, 0.2173]], "relaxed_in": "r²SCAN", "starting_structure": "a calculated one from the Materials Project", "slab": {"atoms": 108, "thickness_A": 16.5, "surface_cell": {"a": 7.78, "b": 11.0, "gamma": 90.0}}}, "ground_state": {"method": "r²SCAN", "program": "dft", "energy_above_hull_meV_per_atom": 87, "magnetic_order": "none"}, "notes_on_the_results": {"notes": ["More than 3.5 Å below the face, neighbouring atoms move 0.5 Å against each other as the slab relaxes, so it may no longer be a piece of this crystal. So its figures are unreliable, and none is given as a value.", "The remaining notes are on the crystal's structure and ground state.", "The crystal lies 87 meV per atom above another structure of this formula, a measured one (COD 9012587) in space group Pnma.", "The ground state's band edges weren't searched for again with spin–orbit coupling, so its gap with that may be too wide."], "on_the_method": {"known_error": "None applies, since it gives no value."}}, "run_times": {"this_property": ["The learned potential PET-OMat, first guess at the structure, which DFT may not use (36 atoms): 7 s on 4 vCPUs (Intel Xeon).", "The learned potential PET-OMat, screening and relaxations of candidate slabs, 4 runs: from 3.5 min (at most 128 atoms, 1 face) to 9.8 min (at most 200 atoms, 3 faces) on 16 vCPUs, summing to 26 min.", "r²SCAN single point, 13 runs (cell with vacuum): from 22 s (72 atoms, 4 k-points) to 1.9 min (180 atoms, 4 k-points) on 16 vCPUs (AMD EPYC), summing to 11 min.", "r²SCAN single point, 3 runs (36 atoms): from 21 s (24 k-points) to 30 s (36 k-points) on 4 vCPUs (AMD EPYC), summing to 81 s.", "r²SCAN relaxation in a fixed cell, 8 runs (cell with vacuum): from 42 s (72 atoms, 9 k-points, 6 steps) to 5.3 min (180 atoms, 4 k-points, 12 steps) on 16 vCPUs (AMD EPYC), summing to 16 min.", "r²SCAN single point with band energies, 4 runs (cell with vacuum): from 1.9 min (108 atoms, 9 k-points, bands at 20 k-points) to 5.5 min (180 atoms, 4 k-points, bands at 14 k-points) on 16 vCPUs (AMD EPYC), summing to 12 min.", "r²SCAN single point with band energies (36 atoms, 3×3×3 k-mesh, bands at 1 k-point): 17 s on 4 vCPUs (AMD EPYC).", "HSE06 single point (36 atoms, 3×3×3 k-mesh): 25 s on 16 vCPUs (AMD EPYC).", "HSE06 single point, 2 runs (72 atoms, 4 k-points, cell with vacuum): 26 to 31 min each on 16 vCPUs (AMD EPYC).", "Together these used 33 vCPU-hours.", "These runs were for 4 cuts of its faces together."]}}